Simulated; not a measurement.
{"subject": "Segregation of B as an interstitial to the coincidence interface of NiAl(110) with Ru(0001)", "series": ["Guests as interstitials at the coincidence interface of NiAl(110) with Ru(0001), in which the guest changes", "B as an interstitial at the interfaces of NiAl (CsCl type), in which the other material or the faces that meet changes"], "method": "Plane-wave PAW r²SCAN, at a cutoff of 480 eV, with no spin–orbit coupling, zero-point energy or entropy. The periodic cell has 172 sites and one guest for every 0.93 nm² of the interface, 8.1 Å from its images. Its size is fixed, and its second interface, whose atoms are held, is 14.3 Å away across the NiAl. The learned potential PET-MAD proposed forms at the interface from 66 starts. r²SCAN relaxed 6 of those forms, mostly the likeliest to be lowest. The perfect crystal, in a cell of 128 sites, was searched likewise. Throughout, the perfect crystal included, the guest is an added atom. It may prefer another sort of site, which isn't compared here. A guest beside a vacancy wasn't tried, and a large one may lie lower there. Nor was it tried on the sites of the Ru or inside that, where it may lie lower. Relaxations ran to 0.015 eV/Å, looser than the program's default, on 4 k-points with a Gaussian smearing of 0.25 eV. Each energy is a single point on 25 k-points, at a smearing of 0.15 eV, with a search for lower electronic states, extrapolated to no smearing. In those the program solves a few k-points and interpolates to the rest, which isn't its default, and the search's trials take a coarser mesh. The other cells' meshes are about as dense. The other methods are such single points on r²SCAN's lowest structures, scaled to their own volume of NiAl: PBEsol (360 eV, lengths × 0.9993) and RPBE (360 eV, lengths × 1.0186). Neighbours are an element's atoms up to 1.25 times as far as its nearest. A segregation energy is a form's energy less that of the guest's lowest form in the perfect crystal, so a negative one means that the interface binds it. Whether the guest would dissolve or precipitate isn't tested.", "known_errors": "In our tests on 6 cases at interfaces, twice the area moved the lowest segregation energy by 0.04 eV on average (8% of the mean size, and at most 0.11 eV), and the change in the work of separation by 0.07 eV on average (8% of the mean size, and at most 0.18 eV). Harder searches on other potentials found a form over 0.05 eV lower, in the bulk or at the interface, in none of 20 random cases, and on the faces in 4 of 20. None of those tests had a compound wire or SiO2. An added guest in a conducting compound has many forms. ", "lab_check": "Too few measurements could be compared to pass or fail our segregation energies at interfaces. Against the only one, a loosely measured enthalpy at Al's interface with Al₂O₃, r²SCAN bound the guest too weakly, by 57% of the measured size.", "clean_interface": {"method": "r²SCAN", "surface_cells_of_wire_and_partner": [8, 15], "angle_between_their_shortest_lattice_vectors_deg": 30.0, "wire_strain_percent": 0, "partner_principal_strains_percent": [-0.2, -2.2], "wire_thickness_A": 14.3, "partner_thickness_A": 8.7, "wire_atoms_in_a_full_layer": 16, "wire_atoms_added_at_the_interface": 0, "wires_outer_layers": [{"atoms": 16, "spacing_from_the_partners_first_layer_A": 2.24}], "pairs_across_the_interface": {"Al-Ru": {"shortest_A": 2.43, "within_3.2_A": {"pairs_per_nm2": 25.9, "mean_A": 2.75}}, "Ni-Ru": {"shortest_A": 2.44, "within_3.24_A": {"pairs_per_nm2": 24.8, "mean_A": 2.77}}}, "work_of_separation_J_m2": 3.7, "work_of_parting_one_layer_within_the_wire_J_m2": 3.58, "found_by": "learned potentials' searches over translations and the number of the wire's formula units, with the lowest forms relaxed in r²SCAN. The orientation and termination were chosen, and the interface was kept sharp."}, "in_the_perfect_crystal": [{"form": "interstitial", "r²SCAN": {"nearest_site_of_the_clean_cell_A": 1.43, "guest_to_neighbours_A": {"Ni": [1.79, 1.79], "Al": [2.13, 2.13, 2.13, 2.13]}, "guest_Voronoi_volume_A3": 8.1, "largest_move_of_the_host_A": 0.36, "guest_Bader_charge_e": -1.79}}], "at_the_interface": [{"form": "interstitial, 0.2 Å from the plane", "such_places_per_nm2": 1.08, "r²SCAN": {"nearest_site_of_the_clean_cell_A": 1.6, "guest_to_neighbours_A": {"Ni": [1.92, 1.97], "Ru": [2.0, 2.12, 2.12], "Al": [2.28, 2.28]}, "guest_Voronoi_volume_A3": 8.4, "largest_move_of_the_host_A": 0.34, "guest_Bader_charge_e": -0.59, "segregation_energy_eV": -3.16}}, {"form": "interstitial, on the plane", "such_places_per_nm2": 1.08, "r²SCAN": {"nearest_site_of_the_clean_cell_A": 1.47, "guest_to_neighbours_A": {"Ni": [1.9, 1.95], "Ru": [2.04, 2.04, 2.05], "Al": [2.38, 2.39]}, "guest_Voronoi_volume_A3": 8.4, "largest_move_of_the_host_A": 0.44, "guest_Bader_charge_e": -0.38, "segregation_energy_eV": -2.97}}, {"form": "interstitial, 0.2 Å from the plane", "such_places_per_nm2": 1.08, "r²SCAN": {"nearest_site_of_the_clean_cell_A": 1.48, "guest_to_neighbours_A": {"Ni": [1.88, 2.03], "Ru": [1.97, 2.18, 2.18], "Al": [2.24, 2.24]}, "guest_Voronoi_volume_A3": 8.4, "largest_move_of_the_host_A": 0.43, "guest_Bader_charge_e": -0.71, "segregation_energy_eV": -2.95}}, {"form": "interstitial, 0.3 Å from the plane", "such_places_per_nm2": 1.08, "r²SCAN": {"nearest_site_of_the_clean_cell_A": 1.55, "guest_to_neighbours_A": {"Ni": [1.92, 1.93], "Ru": [2.04, 2.16, 2.16], "Al": [2.28, 2.28, 2.83]}, "guest_Voronoi_volume_A3": 8.5, "largest_move_of_the_host_A": 0.39, "guest_Bader_charge_e": -0.64, "segregation_energy_eV": -2.93}}, {"form": "interstitial, 0.3 Å from the plane", "such_places_per_nm2": 1.08, "r²SCAN": {"nearest_site_of_the_clean_cell_A": 1.43, "guest_to_neighbours_A": {"Ni": [1.88, 1.99], "Ru": [1.98, 2.21, 2.22], "Al": [2.22, 2.22]}, "guest_Voronoi_volume_A3": 8.4, "largest_move_of_the_host_A": 0.47, "guest_Bader_charge_e": -0.75, "segregation_energy_eV": -2.79}}, {"form": "interstitial, 0.2 Å from the plane", "such_places_per_nm2": 1.08, "r²SCAN": {"nearest_site_of_the_clean_cell_A": 1.26, "guest_to_neighbours_A": {"Ni": [1.88, 1.95], "Ru": [2.09, 2.09, 2.12], "Al": [2.34, 2.34]}, "guest_Voronoi_volume_A3": 8.6, "largest_move_of_the_host_A": 0.64, "guest_Bader_charge_e": -0.51, "segregation_energy_eV": -2.69}}], "lowest_form": {"segregation_energy_eV": {"r²SCAN": -3.16, "PBEsol": -3.13, "RPBE": -2.91}, "agreement": "The methods agree on the sign. In r²SCAN, PBEsol and RPBE the interface binds the guest. They span 0.25 eV, or 8% of the largest."}, "cohesion": {"method": "The cell is parted between its two materials by 13 Å of vacuum, with a dipole correction, and relaxed. The change in the work of separation is the guest's energy on the faces less that in its lowest form at the interface (Rice and Wang's measure), so a positive one strengthens it and a negative one embrittles it. This is ideal brittle parting, with no plasticity, and it matters only as far as the guest gathers there. r²SCAN relaxed 4 of the potential's forms on the faces. The two materials stay joined at the cell's second interface.", "lab_check": "This sort missed its lab check, of the sign of a guest's effect on adhesion. With the guest in the lowest form that counted on either face, r²SCAN (in some cases r²SCAN+rVV10) had the right sign in 12 of 13 cases where it lowers a measured adhesion, and in 6 of 11 where it raises one (3 of 11 before we found values on oxides' faces unsound, and stopped counting them). With the guest kept on the wire's face those were 9 of 13 and 9 of 11. Most of the measurements are loose, and a bare face can be far more reactive than a real one.", "doubts": ["Some of these results are doubtful; see the notes after them."], "with_the_guest_on_the_face_of_the_wire": {"form": "added, 0.5 Å beyond the outermost plane of the face of NiAl", "r²SCAN": {"guest_to_neighbours_A": {"Ni": [1.85, 1.85], "Al": [2.16, 2.16, 2.47]}, "largest_move_of_the_host_A": 0.35, "guest_Bader_charge_e": -1.25, "change_in_work_function_eV": 0.01, "segregation_energy_eV": -2.35}, "change_in_work_of_separation_eV_per_guest": {"r²SCAN": 0.81, "PBEsol": 0.93, "RPBE": 0.9}, "at_this_coverage": {"r²SCAN": {"J_m2": 0.14, "percent_of_the_clean_work": 3.8}}, "agreement": "The methods agree on the sign. In r²SCAN, PBEsol and RPBE it raises the work of this parting, which isn't the easiest. They span 0.12 eV, or 13% of the largest."}, "with_the_guest_on_the_face_of_the_other_material": {"form": "added, 1.2 Å beyond the outermost plane of the face of Ru", "r²SCAN": {"guest_to_neighbours_A": {"Ru": [2.0, 2.0, 2.01]}, "largest_move_of_the_host_A": 0.12, "guest_Bader_charge_e": 0.04, "change_in_work_function_eV": 0.14, "segregation_energy_eV": -3.02}, "change_in_work_of_separation_eV_per_guest": {"r²SCAN": 0.14, "PBEsol": 0.3, "RPBE": 0.24}, "at_this_coverage": {"r²SCAN": {"J_m2": 0.02, "percent_of_the_clean_work": 0.7}}, "agreement": "The methods agree on the sign. In r²SCAN, PBEsol and RPBE it raises the work of separation of the interface. They span 0.16 eV, or 53% of the largest."}, "notes_on_the_results": {"doubts": ["The clean NiAl parts more easily within itself, so this isn't where the joint would break, and its own atoms may also gain by staying on the other face."]}}, "structure": {"about": "The lowest form at the interface, relaxed in r²SCAN, in Å, from the guest outwards. The interface is normal to z.", "cell": [[0.0, 8.099, 0.0], [-11.454, -4.05, 0.0], [-1.27, 0.0, 22.998]], "atoms": "B 0.00 0.00 0.00; Ni -1.64 0.00 -1.01; Ni 1.60 0.00 -1.14; Ru 1.43 0.00 1.40; Ru -1.00 1.36 1.28; Ru -1.00 -1.36 1.29; Al -0.03 2.08 -0.94; Al -0.03 -2.08 -0.94; Al -0.03 0.00 -2.95; Ru 1.36 2.72 1.33; Ru 1.36 -2.72 1.33; Ru -0.21 0.00 3.43; Ru -3.23 0.00 1.28; Al -2.91 1.93 -0.94; Al -2.91 -1.94 -0.94; Al 2.84 -2.17 -0.88; Al 2.84 2.17 -0.88; Ni 1.43 2.04 -2.94; Ni 1.43 -2.05 -2.94; Ni -1.48 2.00 -2.97; Ni -1.48 -2.01 -2.97; Ru 3.66 1.33 1.33; Ru 3.66 -1.34 1.33; Al 2.89 -0.01 -3.07; Al -2.95 0.00 -3.01; Ni 4.12 0.00 -0.94; Ru 2.10 1.36 3.45; Ru 2.10 -1.36 3.45; Ru -0.89 -4.05 1.30; Ru -0.21 2.69 3.42; Ni 1.32 4.05 -0.94; Ru -0.21 -2.69 3.43; Ru -2.51 1.35 3.44; Ru -2.51 -1.35 3.44; Ni -1.58 -4.05 -1.06; Ru -3.28 2.78 1.34; Ru -3.28 -2.78 1.34; Ni -4.44 0.00 -0.97; Al -0.05 -4.05 -2.97; Ni -1.46 0.00 -4.99; Ni 1.40 -0.01 -5.01; Al -0.03 2.02 -4.98; Al -0.03 -2.03 -4.98; Ru 3.58 4.05 1.30; Ni 4.28 2.02 -2.94; Ni 4.28 -2.02 -2.93; Ru 4.37 0.00 3.47; Ni -4.35 2.04 -2.96; Ni -4.35 -2.05 -2.96; Ru 2.07 4.05 3.45; Ru 1.30 0.00 5.59; Al 2.87 4.05 -2.91; Ru -0.97 1.35 5.56; Ru -0.97 -1.35 5.56; Ru -5.52 -1.28 1.33; Ru -5.52 1.28 1.33; Al -2.91 -4.05 -3.03; Ru -2.47 -4.05 3.43; Ni -4.13 -4.05 -0.93; Ru -4.77 0.00 3.48; Al 5.69 1.83 -0.91; Al 5.69 -1.83 -0.91; Al 2.84 2.03 -4.99; Al 2.84 -2.04 -4.99; Al -2.90 2.02 -5.00; Al -2.90 -2.03 -5.00; Ni 4.54 4.05 -0.97; Ru 4.38 2.71 3.41; Ru 1.33 2.69 5.57; Ru 1.33 -2.70 5.57; Al 5.70 0.00 -2.95; Ru -3.24 0.00 5.55; Ru -4.80 -2.70 3.41; Ni 1.41 4.04 -4.95; Ni -1.46 -4.05 -5.00; Ni 4.29 -0.01 -5.02; Ni -4.33 -0.01 -5.03; Ru 3.63 1.35 5.57; Ru 3.63 -1.36 5.58; Ru -0.96 -4.06 5.57; Ru -3.26 2.71 5.56; Ru -5.57 -4.05 1.23; Ru -3.26 -2.72 5.57; Al -0.04 0.00 -7.02; Ni 1.40 2.02 -7.02; Ni 1.40 -2.02 -7.01; Ni -1.46 2.03 -7.02; Ni -1.46 -2.04 -7.02; Al 2.83 0.00 -7.02; Al -2.88 0.00 -7.03; Al 5.71 4.04 -3.03; Ru -0.27 -0.01 7.68; Ni 4.26 4.04 -5.00; Ru 4.38 5.39 3.41; Ru 3.59 4.05 5.53; Ni -4.34 -4.05 -5.01; Al 5.69 2.02 -5.00; Al 5.69 -2.03 -5.00; Ru -5.54 1.34 5.58; Ru -5.55 -1.35 5.57; Ru -4.80 -5.40 3.41; Ru 2.11 1.28 7.65; Ru 2.11 -1.29 7.65; Al -0.02 -4.05 -7.01; Ru -0.20 2.71 7.66; Ru -0.20 -2.72 7.66; Ru -2.53 1.35 7.66; Ru -2.53 -1.36 7.66; Ni 4.26 2.02 -7.02; Ni 4.26 -2.03 -7.02; Ni -4.33 2.02 -7.03; Ni -4.33 -2.02 -7.03; Al 2.82 4.05 -7.01; Al -2.90 -4.05 -7.02; Ru -5.55 -4.05 5.51; Ru 4.37 -0.01 7.78; Ru 2.01 4.04 7.73; Ru -2.49 -4.05 7.66; Ru -4.74 -0.01 7.70; Al 5.70 0.00 -7.03; Ni 1.40 0.00 -9.03; Ni -1.47 0.00 -9.07; Ru 4.37 2.77 7.66; Al -0.03 2.02 -9.04; Al -0.03 -2.03 -9.04; Ru -4.84 -2.73 7.64; Al 2.84 2.02 -9.05; Al 2.83 -2.03 -9.04; Al -2.90 2.02 -9.05; Al -2.90 -2.02 -9.05; Al 5.69 4.05 -7.03; Ni 4.28 0.00 -9.04; Ni -1.46 -4.05 -9.02; Ni 1.41 4.05 -9.05; Ni -4.32 0.00 -9.04; Ni 0.20 -0.01 10.07; Al -1.31 2.00 9.87; Al -1.31 -2.01 9.87; Al 1.52 2.17 9.87; Al 1.52 -2.18 9.87; Ni -2.63 -0.01 9.92; Ni 2.75 -0.01 9.90; Ru 4.37 5.32 7.66; Ru -4.84 -5.38 7.64; Ni 0.01 4.04 9.92; Ni 4.25 4.05 -9.03; Ni -4.34 -4.05 -9.04; Al -4.13 1.88 9.87; Al -4.13 -1.89 9.87; Al 5.69 2.02 -9.05; Al 5.69 -2.03 -9.05; Al 4.42 1.79 9.88; Al 4.42 -1.80 9.88; Al -0.02 0.00 -11.05; Ni 3.18 4.04 9.94; Ni -2.77 -4.05 10.09; Ni 1.40 2.04 -11.07; Ni 1.40 -2.05 -11.07; Ni -1.47 2.00 -11.08; Ni -1.47 -2.01 -11.08; Al 2.84 0.00 -11.00; Al -2.92 0.00 -11.11; Ni -5.83 -0.01 9.93; Al -0.03 -4.05 -11.03; Ni -5.35 -4.06 9.89; Ni 4.27 2.01 -11.10; Ni 4.26 -2.02 -11.10; Al -2.91 -4.05 -11.01; Ni -4.33 2.03 -11.11; Ni -4.33 -2.04 -11.11; Al 2.85 4.05 -11.09; Al 5.69 0.00 -11.09; Al 5.69 4.05 -11.01"}, "run_times": ["relaxations with the learned potential PET-MAD, which propose the guest's sites, 4 runs (128 to 172 atoms): 188 to 428 s each on 16 vCPUs (AMD EPYC, Intel Xeon).", "r²SCAN relaxation, 19 runs (128 to 173 atoms): 86 to 1,213 s each on 8 vCPUs (AMD EPYC, Intel Xeon).", "r²SCAN single point, with a search for lower electronic states, in the DFT code, 2 runs (128 to 172 atoms): 30 to 83 s each on one H200.", "r²SCAN single point, with a search for lower electronic states, in the DFT code, 8 runs (129 to 173 atoms): 258 to 3,400 s each on 16 vCPUs (AMD EPYC, Intel Xeon).", "PBEsol stresses of the perfect crystal, for its lattice, in the DFT code (2 atoms): 5 s on 16 vCPUs (AMD EPYC).", "PBEsol single point, with a search for lower electronic states, in the DFT code, 4 runs (128 to 173 atoms): 56 to 765 s each on 16 vCPUs (AMD EPYC, Intel Xeon).", "RPBE stresses of the perfect crystal, for its lattice, in the DFT code (2 atoms): 7 s on 16 vCPUs (AMD EPYC).", "RPBE single point, with a search for lower electronic states, in the DFT code, 4 runs (128 to 173 atoms): 88 to 957 s each on 16 vCPUs (AMD EPYC, Intel Xeon).", "PBEsol single point, with a search for lower electronic states, in the DFT code (172 atoms): 24 s on one H200.", "RPBE single point, with a search for lower electronic states, in the DFT code (172 atoms): 24 s on one H200.", "r²SCAN relaxation (172 atoms): 15 s on one H200.", "r²SCAN relaxation, 3 runs (173 atoms): 323 to 880 s each on 16 vCPUs (AMD EPYC, Intel Xeon).", "r²SCAN relaxation, 2 runs (172 to 173 atoms): 21 to 23 s each on one H100.", "r²SCAN single point, with a search for lower electronic states, in the DFT code, 3 runs (173 atoms): 88 to 101 s each on one H100.", "PBEsol single point, with a search for lower electronic states, in the DFT code, 3 runs (173 atoms): 33 to 42 s each on one H100.", "RPBE single point, with a search for lower electronic states, in the DFT code, 3 runs (173 atoms): 35 to 57 s each on one H100."]}